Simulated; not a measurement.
{"formula": "Sr2ZnSbP", "space_group": "P2_1/m", "property": "point defect", "of": {"defect": "Li on Zn's site"}, "method": {"name": "HSE06 supercell at one k-point, with the atoms held where r²SCAN+rVV10 left them after a search in PBEsol, and corrected for its size", "program": "VASP 6.6.1, with our DFT code for the band gap and the permittivities, and pydefect 0.10.1 for the correction"}, "notes": ["Charges from +1 to −1 were calculated, in a supercell of 50 atoms whose images lie 11.1 Å apart. There, at one mean-value k-point, away from Γ, VASP relaxed ten defect structures with PBEsol, and then, with r²SCAN+rVV10, the best at each charge that the defect held. A relaxation stops, often at its first step in the second functional, once it is predicted to gain under 4 meV more in the first or 8 meV in the second, and that gain is counted. One that runs out of steps may have up to 50 meV left. The size correction (after Kumagai and Oba) uses a static permittivity of 12.8 to 18.1 by axis.", "Only the nearest neighbours are listed, so longer bonds may be left out.", "A shallow level's depth isn't the hybrid's own, since the model takes its mass and permittivity from the study in r²SCAN.", "The remaining notes are on the crystal's structure and ground state.", "Without spin–orbit coupling, a narrow gap in r²SCAN+rVV10 of a compound of Sb, Te, Hg or Tl can be too wide as well as too narrow."], "caution": "Some of these results are doubtful; see the notes after them.", "structure": {"cell": {"a": 7.528, "b": 4.423, "c": 9.309, "beta": 106.76}, "sites": [["Sr", "2e", 0.1894, 0.25, 0.3951], ["Sr", "2e", 0.2263, 0.25, 0.9698], ["Zn", "2e", 0.5143, 0.25, 0.7379], ["Sb", "2e", 0.6901, 0.25, 0.3018], ["P", "2e", 0.8259, 0.25, 0.8234]], "relaxed_in": "r²SCAN+rVV10", "starting_structure": "a calculated one from the Alexandria database"}, "values": {"host_band_gap_eV": 0.99, "stable_charges": [0, -1], "transition_levels": [{"charges": "0/-1", "above_valence_band_eV": 0.01, "below_conduction_band_eV": 0.98, "kind": "shallow acceptor"}]}, "ground_state": {"method": "r²SCAN+rVV10", "program": "our DFT code", "energy_above_hull_meV_per_atom": 9, "magnetic_order": "none"}, "notes_on_the_results": {"notes": ["VASP then ran HSE06 on two of the defect's structures and on the perfect cell, with the atoms held. Those are the states that were stable in r²SCAN or might become so, and the hybrid hasn't tested any other charge. The valence-band top is the perfect cell's highest level, moved by r²SCAN's step from its k-point to the true top, and the gap of 1.0 eV is HSE06's by our DFT code. These values leave out spin–orbit coupling, which narrows the ground state's gap by 0.03 eV.", "As the Fermi level rises through the gap, the defect's charge goes from 0 to −1. (0/−1) is shallow: no deeper state of its hole was found, and a hydrogen-like model with a calculated band mass of 0.23 free-electron masses binds it by roughly 0.013 eV. No positive state was found to be stable in the gap.", "Counting from the valence-band top, the study from r²SCAN+rVV10's energies, in the same gap, has (0/−1) shallow, about 0.013 eV from the valence-band top by a hydrogen-like model.", "At a charge of −1, it has 1 P at 2.31 Å and 2 Sb at 2.72 Å, where Zn had 1 P at 2.25 Å and 2 Sb at 2.66 Å.", "In HSE06 some of the charge is in a band at a charge of 0, so that state is left out.", "These further numbers aren't settled. A state at a charge of 0 isn't counted, since some of the charge is in a band. If it is counted, then by HSE06's own states, at 0 and −1, (0/−1) lies 0.19 eV inside the valence band. The energy of so spread a hole depends on the cell. At its one k-point, the perfect crystal's highest filled level lies 0.42 eV below the valence-band top, and the hole gains up to 0.09 eV by exchange with itself."], "on_the_method": {"known_error": "Only two deep acceptors' levels were checked, which were 0.06 and 0.13 eV deeper than measured."}}, "run_times": {"this_property": ["Our DFT code, r²SCAN single point, 2 runs (10 atoms): 16 s (36 k-points) and 20 s (140 k-points) on 4 vCPUs (AMD EPYC).", "Our DFT code, r²SCAN single point with band energies (10 atoms, 72 k-points, bands at 134 k-points): 14 s on 16 vCPUs (AMD EPYC).", "Our DFT code, r²SCAN single point with band energies, 2 runs (10 atoms, 72 k-points): 12 s (bands at 16 k-points) and 14 s (bands at 15 k-points) on 4 vCPUs (AMD EPYC).", "Our DFT code, HSE06 single point with band energies (10 atoms, 48 k-points, bands at 1 k-point): 1.7 min on 16 vCPUs (Intel Xeon).", "Our DFT code, r²SCAN single point with band energies (10 atoms, 72 k-points, bands at 4 k-points): 16 s on 4 vCPUs (Intel Xeon).", "Our DFT code, r²SCAN DFPT Γ-point phonons, permittivity and Born charges with their ground state (10 atoms, 72 k-points, 216-point k-mesh for the density and further k-points of its own for the field's response): 2.6 min on 16 vCPUs (Intel Xeon).", "pydefect, finite-size charge corrections, 10 runs: 1 to 2 s each on 4 vCPUs (AMD EPYC), summing to 15 s.", "Its runs, timed or not, include those on the perfect crystal, and the semilocal search for the defect's structures."]}}